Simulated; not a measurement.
{"formula": "GeTe", "space_group": "R3m", "property": "a dopant's or impurity's charge states, levels and formation energy", "of": {"defect": "interstitial Ar"}, "series": ["Guests between the atoms in GeTe (R3m)", "Ar between the atoms in different crystals"], "results": {"r²SCAN+rVV10": {"method": {"name": "r²SCAN+rVV10 supercell at one k-point, searched from several starting structures in PBEsol, corrected for its size, and set against HSE06's band edges, with the energies of the states that are stable or nearly so from a larger supercell of 100 atoms at four k-points", "program": "VASP 6.6.1 for the supercells and the alignment of the band edges, and our DFT code for the host's permittivities, gap in HSE06 and competing phases, with our own scripts for the search, the relaxations and the size correction", "known_error": "As it's run here, against 10 measured levels of interstitials (all in Si or Ge), this method was 0.08 eV off on average, or 7% of the gap (18% at worst), where guessing mid-gap is 27% off. Any that it didn't find in the gap (2) count as at its edge. That passed our mark. For impurities of all sorts it missed our pass mark in Ge, since it lacked over a fifth of the levels and it often mistook the change from one guest to another: 29 levels were 24% of the gap off on average, and mostly too high. The tests of the method as it's run here weren't blind: the calculation, and our rules for which values count, were refined after results on those cases had been seen, though nothing was fitted to them. Formation energies were checked only for 8 interstitial 3d metals in Si, and were 0.43 eV (16%) from measured ones on average, and mostly too low.", "formation_energies": "They are VASP's, all lowered by 0.05 eV, which is our DFT code's difference from it on single points at a charge of 0, each with its own elements. That is because VASP's PAW files here are lighter."}, "values": {"host_band_gap_in_HSE06_eV": 0.72, "stable_charges": [0, -2], "further_charges_may_be_stable": true, "transition_levels": [{"charges": "0/-2", "above_valence_band_eV": 0.57, "below_conduction_band_eV": 0.15}], "formation_energy_with_fermi_level_at_valence_band_top_eV": {"+2": 2.92, "+1": 3.18, "0": 2.91, "-1": 3.58, "-2": 4.05}, "formation_energy_with_fermi_level_in_mid_gap_eV": 2.91, "growth_for_these_energies": {"favours_the_defect": "most", "chemical_potentials_from_elements_at_0_K_eV": {"Ar": 0.0}, "in_equilibrium_with": ["elemental Ar"]}}, "bader_charges": {"method": "Bader's partition of r²SCAN+rVV10's density in our DFT code, on VASP's structures and spins, in units of e. They are usually much smaller than formal charges.", "by_the_cell's_charge": {"0": {"guest": -0.09, "nearest_neighbours": [{"element": "Ge", "count": 1, "mean_charge": 0.42, "in_the_perfect_crystal": 0.39}, {"element": "Te", "count": 6, "mean_charge": -0.39, "in_the_perfect_crystal": -0.39}]}, "−2": {"guest": -0.1, "nearest_neighbours": [{"element": "Ge", "count": 2, "mean_charge": 0.22, "in_the_perfect_crystal": 0.39}, {"element": "Te", "count": 6, "mean_charge": -0.42, "in_the_perfect_crystal": -0.39}]}}}, "second_code": {"method": "Our DFT code repeated the stable states in r²SCAN+rVV10 as single points on VASP's structures and spins, with its own PAW files and its own energies of the elements. It then searched each for a lower electronic state, with the spin free and the atoms held. The structures, the band edges, any change in a larger supercell and any hydrogen-like estimate are taken from the first calculation, so those aren't checked.", "levels_above_valence_band": {"(0/−2)": {"VASP_eV": 0.57, "dft_eV": 0.59, "difference_as_percent_of_the_gap": 2.5}}, "formation_energy_from_the_elements_in_mid_gap": {"VASP_eV": 2.96, "dft_eV": 2.91, "difference_as_percent": -1.8}, "search_by_charge": {"0": "It found no state more than 0.05 eV lower.", "−2": "It found no state more than 0.05 eV lower."}}}, "HSE06": {"method": {"name": "HSE06 supercell at one k-point, with the atoms relaxed from where r²SCAN+rVV10 left them after a search in PBEsol, and corrected for its size, with r²SCAN+rVV10's changes of energy in a larger supercell of 100 atoms at four k-points", "program": "Our DFT code, after the semilocal runs in VASP 6.6.1, with our own scripts for the search, the relaxations and the size correction", "known_error": "As it's run here, against 9 measured levels of interstitials (all in Si or Ge), this method was 0.13 eV off on average, or 12% of the gap (28% at worst), where guessing mid-gap is 26% off. Any that it didn't find in the gap (2) count as at its edge. That missed our pass mark, since it lacked over a fifth of the levels. It gave no value for 1 more. For impurities of all sorts it missed our pass mark in Ge, since it lacked over a fifth of the levels and it often mistook the change from one guest to another: 30 levels were 24% of the gap off on average, and mostly too high. The tests of the method as it's run here weren't blind: the calculation, and our rules for which values count, were refined after results on those cases had been seen, though nothing was fitted to them."}, "values": {"host_band_gap_eV": 0.72, "stable_charges": [0, -2], "transition_levels": [{"charges": "0/-2", "above_valence_band_eV": 0.61}]}}, "DD-RSH-CAM": {"method": {"name": "DD-RSH-CAM supercell at one k-point, with the atoms relaxed from where r²SCAN+rVV10 left them after a search in PBEsol, and corrected for its size, with r²SCAN+rVV10's changes of energy in a larger supercell of 100 atoms at four k-points", "program": "Our DFT code, after the semilocal runs in VASP 6.6.1, with our own scripts for the search, the relaxations and the size correction", "known_error": "As it's run here, against 9 measured levels of interstitials (all in Si or Ge), this method was 0.23 eV off on average, or 20% of the gap (54% at worst), and mostly too high, where guessing mid-gap is 26% off. Any that it didn't find in the gap (2) count as at its edge. That missed our pass mark, since it lacked over a fifth of the levels. It gave no value for 1 more. For impurities of all sorts it missed our pass mark in Ge, since it lacked over a fifth of the levels and it often mistook the change from one guest to another: 30 levels were 23% of the gap off on average, and mostly too high. The tests of the method as it's run here weren't blind: the calculation, and our rules for which values count, were refined after results on those cases had been seen, though nothing was fitted to them."}, "values": {"host_band_gap_eV": 0.54, "stable_charges": [0, -2], "transition_levels": [{"charges": "0/-2", "above_valence_band_eV": 0.48, "below_conduction_band_eV": 0.06}]}}}, "formation_energy_from_the_elements_in_mid_gap": {"about": "The guest comes from its element at 0 K, and any atom that it replaces returns to its own, so no compound limits their chemical potentials. The Fermi level is in the middle of HSE06's gap, and each method has its own lowest charge there. The elements have r²SCAN's structures and magnetic orders in each method, but for weak moments and moves worth under 0.05 eV, and any change that r²SCAN found in a larger supercell is added in each. Unless it's noted otherwise, the r²SCAN and rev-vdW-DF2 values are VASP's, shifted by our DFT code's difference from it on single points in r²SCAN. The HSE06 value comes from the same code and supercells as its levels, with no dispersion forces. The rev-vdW-DF2 value comes from single points in VASP on r²SCAN's structures and spins, at each charge within 0.5 eV of the lowest in r²SCAN. HSE06's and rev-vdW-DF2's formation energies haven't been checked against measurements.", "r²SCAN+rVV10": {"program": "VASP, shifted towards our DFT code", "charge": 0, "energy_eV": 2.91}, "HSE06": {"program": "our DFT code", "charge": 0, "energy_eV": 3.17, "by_charge_with_fermi_level_at_valence_band_top_eV": {"0": 3.17, "−2": 4.39}}, "rev-vdW-DF2": {"program": "VASP, shifted towards our DFT code", "charge": 0, "energy_eV": 3.0}, "agreement": {"on_the_sign": "they agree", "spread_eV": 0.26, "spread_as_percent_of_the_mean_size": 9}}, "explaining_quantities": {"about": "These are for the first supercell, and the charges that came out stable, except those whose energy is only an estimate. Each functional relaxes from the last one's structure, and stops once it's predicted to gain under 8 meV more (16 in r²SCAN, after its first step), so distances may be a few hundredths of an Å off its own minimum, or still the last one's. One k-point can split bonds that should be equal, by as much as 6% for a soft centre in a narrow gap, and so a splitting of that size doesn't show a real distortion. A guest's move off its site may be false too. Orbitals are Kohn–Sham ones at the supercell's one k-point, which misses the band edges, and count from that functional's own valence-band top with no correction for the cell's charge, so they aren't transition levels. The nearest atoms needn't all be bonded.", "host_band_edges_on_r²SCAN+rVV10's_structure_with_the_mean_potentials_aligned": {"r²SCAN+rVV10": {"valence_band_top_eV": 0.0, "conduction_band_bottom_eV": 0.52}, "HSE06": {"conduction_band_bottom_eV": 0.61}}, "host_static_permittivity_in_r²SCAN_principal_values": [39.2, 105.8, 105.8], "r²SCAN+rVV10": {"moments_and_shares": "within VASP's atomic spheres", "by_charge": {"0": {"nearest_atoms_Å": {"Ge": [3.06], "Te": [3.15, 3.16, 3.17, 3.33, 3.35, 3.35]}, "largest_move_of_a_host_atom_Å": 2.76, "the_cell's_moment_μB": 0, "highest_filled_orbital": {"percent_on_the_guest": 0}, "lowest_empty_orbital": {"eV": 0.6, "percent_on_the_guest": 0}}, "-2": {"nearest_atoms_Å": {"Te": [3.21, 3.23, 3.26, 3.27, 3.28, 3.41], "Ge": [3.38, 3.91]}, "largest_move_of_a_host_atom_Å": 3.3, "the_cell's_moment_μB": 0, "highest_filled_orbital": {"eV": -0.06, "percent_on_the_guest": 0}, "lowest_empty_orbital": {"eV": 0.67, "percent_on_the_guest": 0}}}}, "HSE06": {"moments_and_shares": "Hirshfeld's and Voronoi's, in our DFT code", "by_charge": {"0": {"nearest_atoms_Å": {"Ge": [3.04], "Te": [3.18, 3.2, 3.21, 3.34, 3.35, 3.37]}, "largest_move_of_a_host_atom_Å": 2.77, "the_cell's_moment_μB": 0, "highest_filled_orbital": {"eV": -0.35, "percent_on_the_guest": 1}, "lowest_empty_orbital": {"eV": 0.9, "percent_on_the_guest": 0}}, "-2": {"nearest_atoms_Å": {"Te": [3.23, 3.26, 3.28, 3.3, 3.32, 3.43], "Ge": [3.4, 3.91]}, "largest_move_of_a_host_atom_Å": 3.31, "the_cell's_moment_μB": 0, "highest_filled_orbital": {"percent_on_the_guest": 0}, "lowest_empty_orbital": {"eV": 0.94, "percent_on_the_guest": 0}}}}, "DD-RSH-CAM": {"moments_and_shares": "Hirshfeld's and Voronoi's, in our DFT code", "by_charge": {"0": {"nearest_atoms_Å": {"Ge": [3.06], "Te": [3.18, 3.21, 3.23, 3.33, 3.34, 3.36]}, "largest_move_of_a_host_atom_Å": 2.79, "the_cell's_moment_μB": 0, "highest_filled_orbital": {"percent_on_the_guest": 1}, "lowest_empty_orbital": {"eV": 0.66, "percent_on_the_guest": 0}}, "-2": {"nearest_atoms_Å": {"Te": [3.21, 3.26, 3.26, 3.3, 3.31, 3.42], "Ge": [3.39, 3.91]}, "largest_move_of_a_host_atom_Å": 3.31, "the_cell's_moment_μB": 0, "highest_filled_orbital": {"percent_on_the_guest": 0}, "lowest_empty_orbital": {"eV": 0.72, "percent_on_the_guest": 0}}}}}, "structure": {"host": {"relaxed_in": "r²SCAN+rVV10", "relaxed_by": "our DFT code", "cell": {"a": 4.171, "c": 10.808}, "sites": [["Ge", "3a", 0, 0, 0], ["Te", "3a", 0, 0, 0.4678]], "starting_structure": "a calculated one from the Materials Project"}, "defect_in_r²SCAN+rVV10": {"supercell_vectors_Å": [[0.0, 0.0, -10.808], [10.428, 6.021, -3.603], [0.0, -12.042, -3.603]], "the_16_nearest_atoms_from_the_guest_by_charge_Å": {"0": [["Ge", -0.06, -0.1, 3.06], ["Te", 2.22, 1.26, -1.84], ["Te", -2.19, 1.28, -1.89], ["Te", 0.04, -2.55, -1.88], ["Te", -2.38, -1.4, 1.87], ["Te", 0.11, 2.73, 1.94], ["Te", 2.44, -1.3, 1.9], ["Ge", -2.05, -1.2, -3.33], ["Ge", 0.01, 2.4, -3.33], ["Ge", 2.09, -1.22, -3.33], ["Ge", -2.07, 3.57, 0.3], ["Ge", 2.07, -3.61, 0.3], ["Ge", 2.11, 3.65, 0.3], ["Ge", 4.25, -0.02, 0.28], ["Ge", -4.27, -0.05, 0.25], ["Ge", -2.16, -3.69, 0.25]], "-2": [["Te", -2.11, 1.22, -2.09], ["Te", -2.14, -1.38, 1.98], ["Te", 0.2, -2.49, -2.09], ["Te", 0.15, 2.59, 2.0], ["Te", 2.32, 1.12, -2.03], ["Ge", 3.22, -0.97, -0.27], ["Te", 2.12, -1.32, 2.33], ["Ge", 2.06, -3.3, 0.33], ["Ge", -1.87, -3.57, -0.03], ["Ge", -1.91, 3.56, 0.21], ["Ge", -4.12, -0.14, 0.21], ["Ge", 2.12, 3.59, 0.36], ["Ge", 0.01, 2.32, -3.57], ["Ge", -1.94, -1.25, -3.6], ["Ge", -2.07, 1.07, 3.74], ["Ge", 2.25, -1.24, -3.74]]}}}, "notes": {"on all the methods": ["Where this defect is negative, the Ar atom itself probably stays neutral, and the carriers lie mostly on the host's atoms, so those levels aren't Ar's own. It wasn't tested whether the same distortion would hold them without the Ar, and no barrier to it was calculated.", "Charges from +2 to −2 were calculated, in a supercell of 50 atoms whose images lie 10.8 Å apart. There, at one mean-value k-point, away from Γ, VASP relaxed 57 defect structures with PBEsol, and then, with r²SCAN+rVV10, the best at each charge that the defect held. A relaxation stops, often at its first step in the second functional, once it is predicted to gain under 4 meV more in the first or 8 meV in the second (16 after its first step), and that gain is counted. One that runs out of steps may have up to 50 meV left. The size correction (after Kumagai and Oba) uses a static permittivity of 39 to 106 by axis. Of the structures in PBEsol, 36 began from random places, at charges of 0, −1 and −2, and two of these came to no usable end. Where PBEsol left other forms near the best there, the lowest few were relaxed in r²SCAN+rVV10 too. Last, one in PBEsol began from the best structure of a nearby charge. That stage, with its finds carried to nearby charges, lowered the first supercell's own state by 1.82 eV at +2, 1.53 eV at +1, 0.40 eV at 0, 0.15 eV at −1 and 0.08 eV at −2. Since the first supercell's size can decide between close structures, one more of them, at a charge of −2, was relaxed in r²SCAN+rVV10 in a larger one too. No clearly lower state came of that.", "That near the conduction-band bottom, and at so high a charge, (0/−2) may not lie in the gap at all, given the error of the correction for the cell's size.", "Only its likeliest places and some random ones were calculated, so a lower one may have been missed.", "A guest that takes a host atom's site, and leaves that atom between the others, can count as this defect too, but the search often misses such forms. The values aren't compared with those of the two as separate defects, which may cost less.", "At a charge of 0 and −2 it has in effect taken one Ge's site in the first supercell, so the atom without a site is the host's.", "Only the nearest neighbours are listed, so longer bonds may be left out.", "Every value leaves out spin–orbit coupling, which in r²SCAN+rVV10 narrows the host's gap by 0.10 eV (20%).", "The host was relaxed with its symmetry kept. On a coarser k-mesh that both codes took, VASP's gap with the supercell's PAW files differs from our DFT code's in HSE06 by −0.020 eV (−2.7%), and in DD-RSH-CAM by +0.030 eV (+5.5%).", "DD-RSH-CAM's share of exact exchange comes from the electronic permittivity in r²SCAN, and wasn't made self-consistent. Fitted to the screening in the random-phase approximation on r²SCAN's bands, its inverse range is 1.21 Å⁻¹.", "The search can still miss a lower structure. In 91 settled defects of a random sample, twelve further random starting structures at each charge that they held lowered the least energy at some Fermi level by over 0.1 eV in 11, in r²SCAN's first supercell. The median of those falls was 0.4 eV (17% of the gap), and the largest 1.9 eV. Counting unstable charges too, 27 of 424 states fell by over 0.1 eV. This record's values include no such further random structures.", "At a charge of 0, −1 and −2, the stage with random starts replaced the search's earlier state, for a gain of under 0.5 eV. That earlier state may not have gone on to any larger supercell or hybrid, where it could be the lower. ", "To scale any error here, 0.1 eV is 14% of this crystal's gap in HSE06. The tests and other runs of ours that the methods' notes cite mostly used earlier builds of the programs."], "on r²SCAN+rVV10": ["Aligned by the mean electrostatic potential, HSE06's valence-band top lies 0.11 eV below r²SCAN+rVV10's, and its conduction-band bottom 0.09 eV above r²SCAN+rVV10's, whose gap is 0.52 eV with the supercell's settings. Unless it is said below, a deep level stays put while those edges move, so its depth changes by that edge's shift.", "With r²SCAN+rVV10, VASP also relaxed the states that are stable or nearly so in a larger supercell, of 100 atoms whose images lie 14.0 Å apart, and corrected them likewise. That changed their energies by +0.21 eV at +2, +0.23 eV at +1, +0.08 eV at 0 and +0.22 eV at −2. In that cell they and the perfect crystal were last relaxed with four k-points in place of one, which by itself changed their energies by up to 0.38 eV, except that a state with a trapped or a widely spread carrier kept one, and takes that change from a state without it. One k-point had distorted the perfect crystal there, by 0.06 Å (root mean square), which the four undid. The first supercell keeps such a distortion, of 0.04 Å in r²SCAN+rVV10, so its structures are less sure. One more state was run in that cell, but at a charge of −1, a carrier that was held in the first cell didn't stay localised there by our test, which can be too strict, so its energy is less sure. The results include those changes, while the structures and the relaxation that follows a capture are the first cell's. Any other charge takes the change of the nearest one that was repeated. Counting from the valence-band top, the first cell alone gave (+2/0) at 0.06 eV; (0/−2) at 0.50 eV.", "The level (0/−2) takes more than one electron at once, but there the charge −1 lies 0.10 eV higher, so near that a negative U isn't shown. No positive state was found to be stable in the gap (though +2 misses by under 0.01 eV).", "At a charge of 0, it has 1 Ge at 3.06 Å and 6 Te at 3.15 to 3.35 Å, and one Ge atom has moved 2.8 Å away from it. At a charge of −2, it has 6 Te at 3.21 to 3.41 Å and 2 Ge at 3.38 to 3.91 Å, and one Ge atom has moved 3.3 Å away from it.", "At a charge of +2 it or the atoms near it can rearrange, but the best such structure that was found misses being stable by 0.00 eV where it comes nearest: it has 6 Te at 3.14 to 3.35 Å and 1 Ge at 3.27 Å, and one Ge atom has moved 3.0 Å away from it.", "The following capture's numbers are only for information, and aren't settled, since a carrier didn't stay localised in the larger supercell. At a charge of −2 the defect can capture a hole from the valence-band top, which frees 0.47 eV. The atoms then move, by 9.6 amu^½ Å in mass-weighted distance, and give 0.30 eV to phonons, so the emission peaks at 0.17 eV. By the forces that set off that motion, the phonons' mean energy is 10 meV, and so the Huang–Rhys factor is 32. That makes the band 0.13 eV wide at half its height in the cold, and 0.30 eV at 300 K. The two states' parabolas cross 0.02 eV up, which is the classical barrier to capture without light. Any error in HSE06's gap passes into these energies. This capture is at the level (−1/−2), 0.47 eV above the valence-band top and 0.25 eV below the conduction-band bottom. That isn't among the levels above, since the state at a charge of −1 misses being stable by 0.10 eV where it comes nearest. In that state, with one unpaired electron and 50% of the atoms' spin on three Ge, it has 1 Ge at 3.09 Å and 6 Te at 3.15 to 3.50 Å, and one Ge atom has moved 2.9 Å away from it.", "At a charge of +1, where it isn't stable, the last carriers may be the band's own, which only so small a cell holds near the defect.", "The chemical potentials rest on energies at 0 K in r²SCAN+rVV10, by our DFT code, of the elements, the host and any competing phases, each relaxed within its symmetry and searched for lower magnetic states in small cells. Those phases were picked from lists of known and predicted crystals by earlier calculations and learned potentials' estimates, so one may have been missed. Unmeasured cells that seem to be only the host with a little of the guest weren't counted."], "on HSE06": ["Our DFT code then relaxed the perfect cell and five of the defect's structures in HSE06, on the same lattice but without dispersion forces. The perfect cell's atoms moved by up to 0.01 Å, which gained 0.01 eV, and the defect's structures were given the same moves beforehand. The valence-band top and the gap of 0.72 eV are HSE06's by our DFT code for the crystal's own cell, whose atoms were relaxed likewise, but on a k-mesh and with its symmetry kept. That hardly changed the gap.", "At each structure's end our DFT code searched for a lower electronic state, with the net spin free. The atoms were held in that search, so it can miss a state that is lower only once they have moved. For the states that count it found none more than 0.03 eV lower.", "With r²SCAN+rVV10, VASP also relaxed the states that are stable or nearly so in a larger supercell, of 100 atoms whose images lie 14.0 Å apart, and corrected them likewise. That changed their energies by +0.21 eV at +2, +0.23 eV at +1, +0.08 eV at 0 and +0.22 eV at −2. In that cell they and the perfect crystal were last relaxed with four k-points in place of one, which by itself changed their energies by up to 0.38 eV, except that a state with a trapped or a widely spread carrier kept one, and takes that change from a state without it. One k-point had distorted the perfect crystal there, by 0.06 Å (root mean square), which the four undid. The first supercell keeps such a distortion, of 0.04 Å in r²SCAN+rVV10, so its structures are less sure. One more state was run in that cell, but at a charge of −1, a carrier that was held in the first cell didn't stay localised there by our test, which can be too strict, so its energy is less sure. HSE06 wasn't run in that cell, and its energies at those charges are given the same changes. Any other charge takes the change of the nearest one that was repeated.", "As the Fermi level rises through the gap, the defect's charge goes from 0 to −2. (0/−2) lies 0.61 eV above the valence-band top and 0.11 eV below the conduction-band bottom. It takes more than one electron at once (negative U), and there the charge −1 lies 0.17 eV higher. No positive state was found to be stable in the gap (though the crossing (+2/0) lies only 0.03 eV inside the valence band).", "Counting from the valence-band top, the study from r²SCAN+rVV10's energies, in the same gap, has (0/−2) at 0.57 eV.", "At a charge of 0, it has 1 Ge at 3.04 Å and 6 Te at 3.18 to 3.37 Å, and one Ge atom has moved 2.8 Å away from it. At a charge of −2, it has 6 Te at 3.23 to 3.43 Å and 2 Ge at 3.40 to 3.91 Å, and one Ge atom has moved 3.3 Å away from it.", "At a charge of +2 it can rearrange, but the best such structure that was found misses being stable by 0.06 eV where it comes nearest: it has 6 Te at 3.18 to 3.35 Å and 1 Ge at 3.32 Å, and one Ge atom has moved 3.0 Å away from it.", "The defect's own relaxation in HSE06 gained 0.04 eV at +2, 0.04 eV at +1, 0.04 eV at 0, 0.02 eV at −1 and 0.05 eV at −2.", "The following capture's numbers are only for information, and aren't settled, since one of its two states isn't counted as stable. At a charge of −2 the defect can capture a hole from the valence-band top, which frees 0.44 eV. The atoms then move, by 9.8 amu^½ Å in mass-weighted distance, and give 0.33 eV to phonons, so the emission peaks at 0.11 eV. By the forces that set off that motion, the phonons' mean energy is 10 meV, and so the Huang–Rhys factor is 35. That makes the band 0.13 eV wide at half its height in the cold, and 0.31 eV at 300 K. The two states' parabolas cross 0.01 eV up, which is the classical barrier to capture without light. Any error in HSE06's gap passes into these energies. This capture is at the level (−1/−2), 0.44 eV above the valence-band top and 0.28 eV below the conduction-band bottom. That isn't among the levels above, since the state at a charge of −1 misses being stable by 0.17 eV where it comes nearest. In that state, with one unpaired electron and 51% of the atoms' spin on three Ge and one Te, it has 1 Ge at 3.09 Å and 6 Te at 3.19 to 3.52 Å, and one Ge atom has moved 2.9 Å away from it."], "on DD-RSH-CAM": ["Our DFT code then relaxed the perfect cell and five of the defect's structures in DD-RSH-CAM, on the same lattice but without dispersion forces. The perfect cell's atoms moved by up to 0.01 Å, which gained 0.01 eV, and the defect's structures were given the same moves beforehand. The valence-band top and the gap of 0.54 eV are DD-RSH-CAM's by our DFT code for the crystal's own cell, whose atoms were relaxed likewise, but on a k-mesh and with its symmetry kept. That narrowed the gap by 0.01 eV. DD-RSH-CAM's share of exact exchange falls from 100% at short range to 3% at long range, which is the inverse of the crystal's electronic permittivity, and is half way between at 0.4 Å.", "At each structure's end our DFT code searched for a lower electronic state, with the net spin free. The atoms were held in that search, so it can miss a state that is lower only once they have moved. For the states that count it found none more than 0.03 eV lower.", "With r²SCAN+rVV10, VASP also relaxed the states that are stable or nearly so in a larger supercell, of 100 atoms whose images lie 14.0 Å apart, and corrected them likewise. That changed their energies by +0.21 eV at +2, +0.23 eV at +1, +0.08 eV at 0 and +0.22 eV at −2. In that cell they and the perfect crystal were last relaxed with four k-points in place of one, which by itself changed their energies by up to 0.38 eV, except that a state with a trapped or a widely spread carrier kept one, and takes that change from a state without it. One k-point had distorted the perfect crystal there, by 0.06 Å (root mean square), which the four undid. The first supercell keeps such a distortion, of 0.04 Å in r²SCAN+rVV10, so its structures are less sure. One more state was run in that cell, but at a charge of −1, a carrier that was held in the first cell didn't stay localised there by our test, which can be too strict, so its energy is less sure. DD-RSH-CAM wasn't run in that cell, and its energies at those charges are given the same changes. Any other charge takes the change of the nearest one that was repeated.", "As the Fermi level rises through the gap, the defect's charge goes from 0 to −2. (0/−2) lies 0.48 eV above the valence-band top and 0.06 eV below the conduction-band bottom. It takes more than one electron at once (negative U), and there the charge −1 lies 0.15 eV higher. No positive state was found to be stable in the gap (though the crossing (+2/0) lies only 0.16 eV inside the valence band).", "Counting from the valence-band top, the study from r²SCAN+rVV10's energies, in HSE06's gap of 0.7 eV, has (0/−2) at 0.57 eV. That puts (0/−2) 0.15 eV below HSE06's conduction-band bottom.", "At a charge of 0, it has 1 Ge at 3.06 Å and 6 Te at 3.18 to 3.36 Å, and one Ge atom has moved 2.8 Å away from it. At a charge of −2, it has 6 Te at 3.21 to 3.42 Å and 2 Ge at 3.39 to 3.91 Å, and one Ge atom has moved 3.3 Å away from it.", "At a charge of +2 it can rearrange, but the best such structure that was found misses being stable by 0.32 eV where it comes nearest: it has 6 Te at 3.17 to 3.36 Å and 1 Ge at 3.30 Å, and one Ge atom has moved 3.0 Å away from it.", "The defect's own relaxation in DD-RSH-CAM gained 0.04 eV at +2, 0.02 eV at +1, 0.02 eV at 0, 0.02 eV at −1 and 0.02 eV at −2.", "The following capture's numbers are only for information, and aren't settled, since one of its two states isn't counted as stable. At a charge of −2 the defect can capture a hole from the valence-band top, which frees 0.33 eV. The atoms then move, by 9.7 amu^½ Å in mass-weighted distance, and give 0.29 eV to phonons, so the emission peaks at 0.04 eV. By the forces that set off that motion, the phonons' mean energy is 9 meV, and so the Huang–Rhys factor is 32. That makes the band 0.12 eV wide at half its height in the cold, and 0.29 eV at 300 K. The two states' parabolas cross 0.00 eV up, which is the classical barrier to capture without light. Any error in DD-RSH-CAM's gap passes into these energies. This capture is at the level (−1/−2), 0.33 eV above the valence-band top and 0.20 eV below the conduction-band bottom. That isn't among the levels above, since the state at a charge of −1 misses being stable by 0.15 eV where it comes nearest. In that state, with one unpaired electron and 47% of the atoms' spin on three Ge and one Te, it has 1 Ge at 3.10 Å and 6 Te at 3.18 to 3.51 Å, and one Ge atom has moved 2.9 Å away from it."]}, "run_times": ["HSE06 single point, with a search for lower states, in our DFT code (50 atoms): 11 s on one H200.", "HSE06 relaxation, with a search for lower states, in our DFT code (50 atoms): 14 s on one H200.", "HSE06 band edges of the host in our DFT code, 2 runs (2 atoms): 5 to 11 s each on 16 vCPUs (AMD EPYC, Intel Xeon).", "HSE06 relaxation of the host's own cell in our DFT code (2 atoms): 12 s on 8 vCPUs (AMD EPYC).", "HSE06 relaxation, with a search for lower states, in our DFT code, 5 runs (51 atoms): 257 to 864 s each on 8 vCPUs (AMD EPYC, Intel Xeon).", "DD-RSH-CAM single point, with a search for lower states, in our DFT code (50 atoms): 24 s on one H200.", "DD-RSH-CAM relaxation, with a search for lower states, in our DFT code (50 atoms): 16 s on one H200.", "DD-RSH-CAM band edges of the host in our DFT code, 2 runs (2 atoms): 7 to 8 s each on 16 vCPUs (AMD EPYC).", "DD-RSH-CAM relaxation of the host's own cell in our DFT code (2 atoms): 9 s on 8 vCPUs (AMD EPYC).", "DD-RSH-CAM relaxation, with a search for lower states, in our DFT code, 5 runs (51 atoms): 249 to 888 s each on 8 vCPUs (AMD EPYC, Intel Xeon).", "HSE06 single point, with a search for lower states, in our DFT code (51 atoms): 442 s on 8 vCPUs (Intel Xeon).", "DD-RSH-CAM single point, with a search for lower states, in our DFT code (51 atoms): 283 s on 8 vCPUs (AMD EPYC).", "HSE06 single point of a reference in our DFT code (1 atoms): 5 s on 8 vCPUs (AMD EPYC).", "r²SCAN+rVV10 single point, with a search for lower states, in our DFT code, 3 runs (50 to 51 atoms): 39 to 101 s each on 8 vCPUs (AMD EPYC, Intel Xeon).", "r²SCAN+rVV10 single point of a reference in our DFT code (1 atoms): 6 s on 8 vCPUs (Intel Xeon)."]}